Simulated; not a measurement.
{"formula": "K2PrZr(PO4)3", "space_group": "P2_13", "property": "Bader charges", "method": {"name": "r²SCAN, with Bader's analysis of the density", "program": "our DFT code", "known_error": "In our tests on ten compounds of lanthanides with 4f in the core, our DFT code's charge on the lanthanide was 0.03 to 0.08 e higher than VASP's, and no other element's differed by more."}, "notes": ["A Bader charge is not an oxidation state: in a salt it's usually smaller, and in an alloy it also counts how the atoms share the space.", "Our own script averages the atoms' charges, and gives any maximum of the density on a bond between two like atoms of a non-metal or metalloid to those atoms.", "The remaining notes are on the crystal's structure and ground state.", "Pr is calculated as trivalent, with its 4f electrons held in the core, so their moment and levels are left out. Its PAW file is pslibrary's, regenerated with an added f projector that was set by agreement with VASP.", "Pr's filled 4f level can really lie above the anions' bands, and narrow the gap greatly.", "The gap in r²SCAN is usually too narrow, unless a real 4f level lies inside it."], "structure": {"cell": {"a": 10.525}, "sites": [["K", "4a", 0.0742, 0.0742, 0.0742], ["K", "4a", 0.3054, 0.3054, 0.3054], ["Pr", "4a", 0.5748, 0.5748, 0.5748], ["Zr", "4a", 0.8541, 0.8541, 0.8541], ["P", "12b", 0.045, 0.7514, 0.1175], ["O", "12b", 0.0078, 0.4806, 0.7062], ["O", "12b", 0.0132, 0.1258, 0.3399], ["O", "12b", 0.0257, 0.855, 0.2167], ["O", "12b", 0.0864, 0.1883, 0.7368]], "relaxed_in": "r²SCAN", "starting_structure": "a calculated one from the Materials Project"}, "values": {"mean_charges_e": {"K": 0.9, "Pr": 2.38, "Zr": 2.8, "P": 3.89, "O": -1.55}, "mean_basin_volumes_Å3": {"K": 21.6, "Pr": 18.1, "Zr": 10.1, "P": 2.8, "O": 17.6}}, "ground_state": {"method": "r²SCAN", "program": "our DFT code", "energy_above_hull_meV_per_atom": 25, "magnetic_order_without_4f_moments": "none"}, "run_times": {"this_property": ["Our DFT code, r²SCAN single point with Bader charges (76 atoms, 32 k-points): 79 s on 16 vCPUs (Intel Xeon)."]}}